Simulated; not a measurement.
{"film": "amorphous InGaZnO₄ (cooled at 270 K/ps)", "defect": "an oxygen vacancy", "method": "Plane-wave PAW DFT in VASP 6.6.1, with the potentials In_d, Ga_d_GW, Zn, O and H, at 450 eV, in a periodic amorphous cell of about 72 metal atoms, made self-consistent at the one k-point (¼, ¼, ¼). Each run begins with a rough one in PBEsol, which in a charged cell gives a BRMIX warning, as it starts from neutral atoms. Every run is a single point at a structure that r²SCAN relaxed in our DFT code, in a cell that a learned potential had quenched. A defect's structure is a minimum from a search about one site. It needn't be the lowest there, nor its charge the stable one. The cell has one defect for about 100 O, and a uniform background cancels any charge. Its O are matched to the perfect film's by the least movement, which also names any vacant site, and a distance from the defect is from the nearest of that site and its H. r²SCAN and LAK are meta-GGAs, and HSE06 is a screened hybrid. A quadrupole coupling, as NMR sees it, is C_Q = eQV_zz/h, where V_zz is the largest principal value in size of the electric field gradient at the nucleus, with the atoms at rest and no spin. η is that tensor's asymmetry, from 0 to 1, and near 1 the sign of C_Q means little. Q is 2.85783 for ²H, −25.58 for ¹⁷O, 772 for ¹¹⁵In, 107 for ⁷¹Ga and 122 for ⁶⁷Zn, in mb (Pyykkö, Mol. Phys. 116, 1328, 2018), the last good to 8%. The cores are frozen, so their polarisation is left out. The atoms described are any H, any hydroxyl's O, the nearest metal to any H on metal and, where electrons are trapped, the nearby metal or pair of metals whose spheres gain most s electrons in r²SCAN. Beside an H, those must also match the metals that hold the electrons in our DFT code. If that leaves no O or no metal, the most changed one is added, which is that within 4 Å whose 1s level the defect moves most, up or down. In, Ga and Zn count as bonded to O within 2.65, 2.35 and 2.5 Å, and to H within 2.45, 2.2 and 2.25, and H to O within 1.3.", "film's_making": "The film is modelled by 8 cubic, periodic and stoichiometric cells of 168 atoms, with no surface and no hydrogen of their own. A learned potential cooled each from a melt, at 270 K/ps from 1,900 to 700 K, at no pressure. r²SCAN relaxed the cells to zero pressure, though a cube keeps a shear stress of about 1 GPa, and aged them: it put a vacancy (neutral, and +2) or a proton at each O, or a hydride beside each metal atom, relaxed, undid that and relaxed again, and kept any form that was over 0.04 eV lower with no O–O or metal–metal bond. A wider search can still find lower ones. A sputtered or ALD film isn't made so, and its structure may differ.", "known_errors": "Against PySCF's r²SCAN with all electrons in 11 small molecules, the gradients at In, Ga and Zn were on average 10 to 12% too small with the usual potentials, and 2 to 4% with semicore ones, which free the next s and p shells. With either they were about 4% too small at O, and 3% too large at H. In four cells of amorphous InGaZnO₄, semicore potentials raised In's by 10%, Ga's by 9% and Zn's by 4%. No value here is corrected for that. In five defects' cells with the usual potentials, a cutoff of 600 eV or four k-points moved an element's in r²SCAN by under 1% on average. No larger cell was tried, and no second code has repeated a film.", "lab_check": "Against seven measured couplings of Zn, Ga and O in crystalline oxides and hydroxides, r²SCAN's median miss was 20%, which misses our bar of 15%, LAK's 20% and HSE06's 18%. r²SCAN's were 20 to 26% too small at three Ga, 43% at the one Zn, and up to 17% too large at three O. With semicore potentials, which we tried afterwards, its median miss was 18%. We found none at In or H, or in a film.", "series": "Quadrupole couplings: oxygen vacancies in amorphous InGaZnO₄ (cooled at 270 K/ps)", "cell": {"name": "cell 7, site 137", "atoms_with_no_defect": "In24 Ga24 Zn24 O96", "side_Å": 12.9, "film's_density_g/cm³": 5.75}, "charge": "+2", "metals_about_the_vacant_site_in_the_perfect_film": "In3Zn", "atoms_within_4_Å_of_the_defect_or_described_below,_by_their_numbers_in_this_cell,_xyz_in_Å": "the vacant site: 0.00 0.00 0.00; O 162: -0.61 -1.42 0.11; O 154: 0.37 1.31 -1.04; In 21: -1.63 0.49 -0.67; Zn 71: -0.25 -0.89 1.96; O 129: 1.97 -0.99 0.86; In 18: 1.04 1.96 0.83; In 1: 1.31 -2.03 -0.82; O 90: 0.18 0.98 2.61; O 107: 2.50 -0.45 -1.83; O 102: -0.88 2.92 0.93; Zn 54: 1.47 0.92 -2.75; Zn 61: 3.27 0.15 -0.08; Ga 27: -2.03 -2.58 -0.17; O 158: -2.75 -1.31 -1.36; O 160: -3.29 0.85 0.53; O 112: -2.10 -0.92 2.59; O 137: -1.92 1.84 -2.28; Zn 65: -0.21 3.22 -1.55; O 141: -0.05 -0.05 -3.58; O 81: 3.20 1.93 0.71; O 159: 0.61 -2.82 -2.60; O 79: 0.84 -1.55 3.56", "about_this_form": ["The film doesn't go back once this defect is undone, so its changes include a lasting rearrangement."], "nuclei": [{"nucleus": "¹⁷O of atom 162", "is": "the most changed O within 4 Å", "neighbours_(and_how_many_O_each_metal_has)": "Ga at 1.86 Å (4 O), Zn at 1.96 Å (5 O), In at 2.22 Å (6 O), In at 2.30 Å (5 O)", "from_the_defect_Å": 1.55, "in_the_perfect_film": "Ga at 1.80 Å (4 O), Zn at 2.00 Å (5 O), In at 2.11 Å (6 O)", "moved_from_there_Å": 1.24, "in_the_perfect_film_in_r²SCAN": {"C_Q_MHz": 3.75, "η": 0.89}, "C_Q_MHz": {"r²SCAN": -2.02, "LAK": -1.97, "HSE06": -2.05}, "η": {"r²SCAN": 0.86, "LAK": 0.82, "HSE06": 0.9}}, {"nucleus": "⁷¹Ga of atom 27", "is": "the most changed metal within 4 Å", "neighbours": "O at 1.85, 1.86, 1.86 and 1.89 Å; nearest metal In at 2.98 Å", "from_the_defect_Å": 3.29, "in_the_perfect_film": "O at 1.80, 1.86, 1.88 and 1.90 Å; nearest metal In at 3.09 Å", "moved_from_there_Å": 0.21, "in_the_perfect_film_in_r²SCAN": {"C_Q_MHz": -16.9, "η": 0.11}, "C_Q_MHz": {"r²SCAN": 23.4, "LAK": 23.3, "HSE06": 24.3}, "η": {"r²SCAN": 0.68, "LAK": 0.68, "HSE06": 0.68}}], "other_atoms_within_4_Å": {"columns": "the atom (and its neighbours), its distance from the defect in Å, C_Q in MHz in the perfect film in r²SCAN, the same here in r²SCAN, LAK and HSE06, and η here in r²SCAN", "rows": ["O 154 (In2Zn2) 1.71 1.91 3.18 3.03 3.29 0.68", "In 21 (5 O) 1.83 -275 216 213 229 0.88", "Zn 71 (5 O) 2.17 -13.6 18.9 19.3 19.0 0.51", "O 129 (InZn3, was InZn2) 2.36 3.78 2.10 1.92 2.25 0.80", "In 18 (6 O) 2.37 198 307 305 321 0.46", "In 1 (6 O) 2.55 364 -310 -309 -329 0.45", "O 90 (In2GaZn) 2.79 3.72 4.02 3.80 4.15 0.51", "O 107 (InGaZn2) 3.13 -1.60 -1.28 -1.22 -1.31 0.30", "O 102 (In2Zn, was In3Zn2) 3.19 1.89 3.35 3.02 3.57 0.27", "Zn 54 (4 O) 3.25 12.1 21.3 21.6 21.7 0.70", "Zn 61 (4 O) 3.28 -14.0 16.2 16.5 16.4 0.30", "O 158 (In2GaZn) 3.34 1.98 -1.77 -1.76 -1.81 0.69", "O 160 (InGaZn) 3.44 5.03 5.16 4.81 5.35 0.73", "O 112 (GaZn2) 3.46 5.53 4.93 4.56 5.13 0.23", "O 137 (In2GaZn) 3.50 3.50 3.89 3.67 4.05 0.03", "Zn 65 (5 O, was 6 O) 3.58 -22.2 -16.9 -17.3 -17.3 0.81", "O 141 (Ga2Zn) 3.58 5.49 5.03 4.64 5.27 0.79", "O 81 (In3Zn) 3.80 2.02 2.08 2.00 2.12 0.75", "O 159 (In2Ga) 3.89 5.27 5.99 5.54 6.27 0.48", "O 79 (Ga2Zn2) 3.97 -2.39 -3.03 -2.86 -3.21 0.42"]}, "run_times": ["r²SCAN ground state, with core levels and field gradients, in VASP, 2 runs (167 to 168 atoms): 680 to 811 s each on 16 vCPUs (AMD EPYC).", "LAK ground state, with core levels and field gradients, in VASP (167 atoms): 1,339 s on 16 vCPUs (AMD EPYC).", "HSE06 ground state, with core levels and field gradients, in VASP (167 atoms): 2,630 s on 16 vCPUs (Intel Xeon)."]}